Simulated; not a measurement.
{"formula": "Li2YPO", "space_group": "P4/mmm", "property": "band gap", "method": {"name": "HSE06, without phonons or spin–orbit coupling, but for the values that name the coupling", "program": "dft", "known_error": "In our tests on 27 semiconductors to which it gave under 1 eV, HSE06 missed the measured gap by 0.2 eV on average."}, "notes": ["The change that spin–orbit coupling makes to the gap is from HSE06 made self-consistent with it."], "values": {"band_gap_eV": 0.56, "gap_type": "direct", "valence_top_at": "Z", "conduction_bottom_at": "Z", "least_direct_gap_eV": 0.56, "band_gap_with_spin_orbit_eV": 0.52, "least_direct_gap_with_spin_orbit_eV": 0.52}, "structure": {"cell": {"a": 4.001, "c": 4.57}, "sites": [["Li", "2e", 0, 0.5, 0.5], ["Y", "1a", 0, 0, 0], ["P", "1c", 0.5, 0.5, 0], ["O", "1b", 0, 0, 0.5]], "relaxed_in": "r²SCAN", "starting_structure": "a calculated one from the Alexandria database"}, "ground_state": {"method": "r²SCAN", "program": "dft", "energy_above_hull_meV_per_atom": 30, "band_gap_eV": 0.29, "magnetic_order": "none"}, "notes_on_the_results": {"notes": ["The valence bands are as high at Γ, to within 0.01 eV."]}, "run_times": {"this_property": ["HSE06 single point with band energies, 4 runs (5 atoms, 216 k-points): from 5 s (bands at 3 k-points) to 10 s (bands at 4 k-points) on 16 vCPUs, summing to 29 s.", "r²SCAN+SOC single point with band energies (5 atoms, 150 k-points, with a search for the band edges over many further k-points): 4 s on 16 vCPUs (Intel Xeon).", "HSE06+SOC single point with band energies, 4 runs (5 atoms, 216 k-points): from 20 s (bands at 4 k-points) to 64 s (bands at 3 k-points) on 16 vCPUs, summing to 2.5 min.", "Together these used 49 vCPU-minutes."]}}